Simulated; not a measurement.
{"material": "amorphous Ta₃₈Al₃₆Ti₂₆ oxide", "nominal_atomic_percent": {"Al": 11.96, "O": 66.78, "Ta": 12.62, "Ti": 8.64}, "how_its_cells_were_made": "The learned potential PET-MAD-S 1.6 cooled 6 melts of about 98 atoms (starting temperature 3800 to 4400 K) at 83 to 96 K/ps, with its pressure corrected to DFT's, to 45% of their starting temperature, and then to 300 K in a few ps. VASP, in r²SCAN+rVV10 without spin, then relaxed each glass's atoms and volume at 0 K. Springs kept the hot anions from pairing. So fast a quench leaves more disorder than a real glass has, and the composition may really crystallise or unmix.", "cells": 6, "density": {"method": "The volume that VASP's r²SCAN+rVV10 gave after the learned potential's quench.", "known_error": "It was 4% from the measured density (root mean square) in 45 oxide glasses and dense films.", "g_per_cm3": 5.46}, "thermal_conductivity": {"method": "Calculated by the harmonic theory of Allen and Feldman, in r²SCAN+rVV10 without spin, by our plane-wave PAW DFT code. That relaxed each cell's atoms again at its volume, to 0.003 eV/Å, and found its force constants by perturbation theory, at 500 eV and Γ. They were interpolated to 4×4×4 wavevectors, with the long-ranged forces of the Born charges. A mode's diffusivity sums its couplings to the others by the heat flux, and we gave that sum's delta function a Gaussian's standard deviation of 1.3 meV, which is four spacings of the lower half of the modes. The modes have Bose–Einstein statistics, and the structure is frozen at every temperature. Anharmonicity, the long free paths of sound waves, any electrons' heat and a film's interfaces are left out.", "known_error": "It usually reads low, and it failed its check on films. For about 55 bulk oxide glasses at room temperature, it gave a median 0.8 of the measured value, and 0.65 to 1.1 for eight in ten. About a quarter of those were measured as diffusivities, which we multiplied by our own heat capacities. For 19 oxide and nitride films the median was 0.8 too, but that range was 0.5 to 1.6, and it predicted the changes between one laboratory's films no better than assuming none. In–Zn and In–Ga–Zn oxides read 0.45 to 0.75, and no oxide of Hf or Zr could be checked. Other temperatures are nearly unchecked, and the cold values can be much lower still, as Si₃N₄'s was at 100 K.", "numerical_tests": "In tests on three to fourteen oxide cells each, other k-points, a higher cutoff or HSE06 moved the value at 300 K by under 2%. Twice the atoms moved Al₂O₃'s by 2%, and SiO₂'s by −1 ± 8%. VASP's force constants, with our own sum, agreed within 3% in two cells.", "at_300_k_w_per_m_k": 0.855, "its_standard_error_over_the_cells": 0.02, "by_cell_at_300_k_w_per_m_k": {"1": 0.905, "2": 0.814, "3": 0.828, "4": 0.799, "5": 0.839, "6": 0.945}, "thermal_diffusivity_at_300_k_mm2_per_s": 0.365, "by_temperature_w_per_m_k": {"100 K": 0.386, "150 K": 0.558, "200 K": 0.687, "250 K": 0.783, "300 K": 0.855, "400 K": 0.949, "500 K": 1.0, "600 K": 1.04}}, "minimum_thermal_conductivity": {"method": "Cahill and Pohl's formula, for comparison, with the speeds of sound from Voigt's averages of VASP's r²SCAN+rVV10 elastic constants. For those a learned potential proposed how the ions follow a strain.", "known_error": "For about 75 oxides and nitrides, the value at 300 K was a median 1.0 times the measured one, and 0.7 to 1.6 for eight in ten. Such cells' Young's moduli average about a fifth under the measured ones, so the speeds are probably a tenth low.", "longitudinal_and_transverse_speeds_km_per_s": [5.15, 2.8], "at_300_k_w_per_m_k": 0.99, "at_high_temperature_w_per_m_k": 1.1}, "thermodynamics": {"method": "Our harmonic sums over the same r²SCAN+rVV10 modes of our DFT code, at constant volume.", "known_error": "They weren't checked against measurements. They leave out anharmonicity, expansion, the glass transition and the configurational entropy.", "heat_capacity_j_per_g_k": {"100 K": 0.161, "150 K": 0.252, "200 K": 0.326, "250 K": 0.385, "300 K": 0.43, "400 K": 0.49, "500 K": 0.526, "600 K": 0.549}, "vibrational_entropy_at_300_k_j_per_k_and_mole_of_atoms": 17.3, "zero_point_energy_mev_per_atom": 78.8}, "vibrations": {"method": "Our sums over the same harmonic r²SCAN+rVV10 modes and Allen–Feldman diffusivities of our DFT code, with the cells pooled. A participation ratio is 1 where all atoms share a mode's energy equally.", "known_error": "They weren't checked against measurements. In four cells of various glasses, VASP's wavenumbers agreed within about 5 cm⁻¹ (root mean square). So small a cell describes the lowest band poorly, and overstates a localised mode's participation ratio.", "columns": ["per cent of the modes", "their mean diffusivity in mm²/s", "per cent of the conductivity at 300 K", "their mean participation ratio at Γ", "per cent of the infrared intensity at Γ, by the Born charges of every cell"], "by_wavenumber_per_cm": {"0 to 100": [7.3, 0.589, 16.6, 0.2, 0.5], "100 to 200": [14.6, 0.408, 22.2, 0.36, 3.2], "200 to 300": [16.0, 0.385, 21.2, 0.44, 8.6], "300 to 400": [14.3, 0.351, 15.6, 0.42, 12.9], "400 to 500": [12.4, 0.271, 9.1, 0.35, 14.4], "500 to 600": [10.4, 0.248, 5.8, 0.29, 17.9], "600 to 700": [8.8, 0.262, 4.3, 0.27, 20.3], "700 to 800": [6.2, 0.283, 2.6, 0.23, 10.4], "800 to 900": [5.2, 0.295, 1.7, 0.21, 6.6], "900 to 1000": [4.0, 0.238, 0.9, 0.13, 4.4], "1000 to 1100": [0.8, 0.089, 0.1, 0.05, 0.9]}}, "dielectric_response": {"method": "Perturbation theory in r²SCAN+rVV10 by our DFT code, on a shifted 2×2×2 mesh, with the ions' part from the harmonic modes at Γ. One soft mode can dominate that part in a cell, so these are medians over every cell.", "known_error": "These weren't themselves checked against measurements. In 356 oxide cells both constants were a median 2% above those of a method in VASP, whose static constant erred by about 25% against measured oxides. That one was 1.6 to 1.8 times too high for five of nine films with much La or Zr, and only 0.4 to 0.6 of the four highest measured constants, those of Nb₂O₅, SrTa₂O₆, LaLuO₃ and a bismuth borate.", "electronic_dielectric_constant": 3.98, "static_dielectric_constant": 15.8, "mean_born_charges_e": {"Al": 3.17, "O": -2.27, "Ta": 5.78, "Ti": 4.67}}, "run_times": ["r²SCAN+rVV10 relaxation, perturbation theory with a field and Allen–Feldman sums in our DFT code, 6 runs (96 to 99 atoms): 403 to 949 s each on 16 vCPUs (AMD EPYC, Intel Xeon)."]}